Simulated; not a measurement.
{"step": "(CH3)2NNH2* → CH3N(CH2)NH2* + H*", "covered_by": "NH*, 8 in the cell, or 7.9 a nm²", "face": "Rh(111)", "about": "Part of a network of reactions for the thermal atomic layer deposition of Rh on itself. The slab was cut from the crystal at rev-vdW-DF2's lattice (a = 3.811 Å), and is 6.6 Å thick, with its lowest 50% of atoms held. In rev-vdW-DF2's tests of this slab with Cl, CO and an adatom, a finer k-mesh than the energies' moved an energy of adsorption by up to 0.01 eV (0.6%), a wider cell (where the site was the same) by 0.04 eV (2.1%), and more held layers by 0.06 eV (3.0%), where the percentages are of those energies' mean size. The clean slab has no moment in rev-vdW-DF2, but r²SCAN+rVV10 has a magnetic state that is 3 meV an atom lower, which isn't used.", "method": "Plane-wave PAW DFT in our DFT code. rev-vdW-DF2 made the structures and vibrations, from starts that learned potentials proposed, and r²SCAN+rVV10, optB88-vdW and RPBE are single points on those structures. optB88-vdW is close kin to rev-vdW-DF2, so their agreement shows little. RPBE has no dispersion, so it binds large fragments too weakly, to the slab and to each other. A star marks what is adsorbed. Energies are electronic, with no zero-point energy unless they say so. PET-MAD ran with D3 dispersion. The slab is Rh64, with its lowest 32 atoms held, in a cell of 1.01 nm² by 25 Å, with a dipole correction. Its k-mesh is 2×2 shifted for structures and 3×3 shifted for energies, which are extrapolated from a Gaussian smearing of 0.2 eV. Each energy had a search for lower electronic states. rev-vdW-DF2's also tested for a magnet, and the other methods have spin only where it found one. In a bond or a structure the slab's atoms are marked (s) and the layer's (l), and z is from the slab's highest atom under the layer alone. Atoms count as bonded within 1.22 times the sum of their covalent radii plus 0.1 Å, and hollows of different stacking aren't told apart. Wavenumbers are with the slab held still, so by the reduced mass the stretch of a bond to one of its atoms is too low, by up to about half where that atom is much the lighter. The layer is held still too, so the stretch of a heavy atom's bond to one of its light atoms can be several times too low. The layer's copies are spectators, and whatever the equation names is added to them. Every structure has that same count, which stay whole on the slab but are arranged anew, and its energy is taken against the layer alone, as its own search arranged it, which needn't be the lowest way. What is added can squeeze the spectators into the rest of a small cell, which can cost more than on a wide face at this coverage. Only a metal atom that is added, bare or in a complex, may bond to spectators, and not if one of its ligands is their like. Any other bond to one counts as another species, and so as another step. Whether such a layer would form, or last at a process's temperature, isn't tested here. Each reactant and product is at its lowest found, in a cell of its own with the whole layer.", "the_layer_alone_in_rev-vdW-DF2": {"copies_by_their_bonds": {"N to 3 Rh": 8}}, "search": "The learned potential PET-MAD began 18 scans and 40 guesses with the bonds half made, tried tops in 112 further arrangements of the spectators, and refined the lowest. DFT tried 3 of its lowest paths, and a lower one may exist. Moves between sites, of the spectators too, are taken to be faster than the step.", "known_errors": ["Against 15 barriers of small molecules on Ru, Rh, Ir and NiAl, derived from measurements (three are those of functionals that match molecular beams, one of them RPBE), the mean absolute error was 0.41 eV (46% of the mean size) in rev-vdW-DF2, 0.50 (55%) in r²SCAN+rVV10, 0.35 (39%) in optB88-vdW and 0.16 (18%) in RPBE. On average rev-vdW-DF2 put the 7 from the gas 0.56 eV (77%) too low, the 5 splittings on the surface 0.29 eV (31%) too low and the 3 recombinations 0.28 eV (22%) too high. In rev-vdW-DF2, 29 differences between them of over 0.2 eV (0.87 on average) were 58% off, and 86% had the right sign. So rev-vdW-DF2 missed our pass mark (0.2 eV and 25%, with differences under 50% off and 85% right in sign). RPBE met it. Trends between faces are barely tested. No measured case had a halogen, a precursor or a large ligand, or was on Mo or a silicide.", "That check is of clean faces. Among spectators only two values were checked, water's binding among O on Ru and CO's barrier to burning among O on Rh (with 0.44 of a layer, against the measured 0.5), and the mean absolute error was 0.18 eV (20% of the mean size) in rev-vdW-DF2, 0.33 (37%) in r²SCAN+rVV10, 0.18 (21%) in optB88-vdW and 0.27 (30%) in RPBE. These are too few for a pass.", "A lower arrangement may exist. A fragment that is no step's reactant has seldom had such a start.", "Of 161 random states and tops on covered faces, a search twice as long from another seed found one lower by over 0.1 eV for 29 (18%), by 1.12 eV at most, and only a higher one for 25. It found one for 1 of the 2 that had none.", "In 14 random cases with no spin in the narrower cells, VASP's r²SCAN+rVV10 gave the saddles' heights over their two ends within 0.008 eV of this program's on average (1.0% of their mean size), and 0.04 eV at worst."], "outcome": "The top is a saddle that was converged on DFT's forces, with a negative curvature along its mode. DFT relaxations from its two sides gave the structures before and after it. Those could stop at 0.05 eV/Å, so either may be a shelf and no true minimum.", "top_above_the_reactants_eV": {"covered": {"rev-vdW-DF2": 1.33, "r²SCAN+rVV10": 1.23, "optB88-vdW": 1.44, "RPBE": 2.0, "range": "0.77 eV, 51% of their mean size (0.21 eV without RPBE)"}, "clean": {"rev-vdW-DF2": 0.7, "r²SCAN+rVV10": 0.67, "optB88-vdW": 0.81, "RPBE": 0.85}}, "top_above_the_free_molecule_eV": {"covered": {"rev-vdW-DF2": 0.68, "r²SCAN+rVV10": 0.48, "optB88-vdW": 0.69, "RPBE": 2.03, "range": "1.55 eV, 160% of their mean size (0.21 eV without RPBE)", "signs": "agree"}, "clean": {"rev-vdW-DF2": -1.01, "r²SCAN+rVV10": -1.32, "optB88-vdW": -0.92, "RPBE": 0.49}}, "rise_of_the_top_from_the_clean_face_eV": {"rev-vdW-DF2": 1.68, "r²SCAN+rVV10": 1.79, "optB88-vdW": 1.61, "RPBE": 1.54, "range": "0.25 eV, 15% of their mean size (0.18 eV without RPBE)", "signs": "agree"}, "rates": {"about": "By transition-state theory, at kT/h over the highest in free energy of the top and the two sides, with no tunnelling, diffusion or count of equivalent paths. Where two fragments meet, a constant is per site, and is to be multiplied by both coverages. The adsorbate's atoms vibrate harmonically on a rigid slab, with imaginary modes and those under 50 cm⁻¹ raised to that, which understates the entropy of what is loosely bound. They leave out the layer's own vibrations and the entropy of its arrangements. The products apart have no energy here, so no rise to them is counted.", "°C": [200, 300, 400], "forward": {"rev-vdW-DF2_zero_point_change_to_the_top_eV": -0.16, "rev-vdW-DF2_prefactor_over_the_top_at_300_°C_per_s": "1.6e+12", "log10_rate_constant_per_s": {"rev-vdW-DF2": [-0.3, 1.9, 3.5], "r²SCAN+rVV10": [0.8, 2.9, 4.3], "optB88-vdW": [-1.4, 1.0, 2.7], "RPBE": [-7.4, -3.9, -1.5], "range": [8.2, 6.8, 5.8], "range_without_RPBE": [2.2, 1.9, 1.6]}}, "from_the_gas": {"about": "Of an ideal gas that is trapped at every collision, and then either leaves or takes this step, on 15 sites a nm². It assumes a free way to where the path begins, which may be a ready hole in the layer, so the real chance may be orders of magnitude lower.", "collisions_per_site_and_s_at_10_Pa": [10000.0, 9500.0, 8700.0], "log10_chance_per_collision_if_the_way_in_is_free": {"rev-vdW-DF2": [-10.5, -9.3, -8.4], "r²SCAN+rVV10": [-8.4, -7.5, -6.9], "optB88-vdW": [-10.6, -9.4, -8.5], "RPBE": [-25.0, -21.2, -18.6], "range": [16.6, 13.7, 11.7], "range_without_RPBE": [2.2, 1.9, 1.6]}}}, "in_rev-vdW-DF2": {"apart": {"(CH3)2NNH2*": "it lies clear of the slab", "H*": "H to 3 Rh"}, "along_the_path": {"before": {"eV_against_the_top_on_the_structures_mesh": -1.02, "parting_C1–H2_Å": 1.11, "bonded": "it lies clear of the slab"}, "top": {"eV_against_the_top_on_the_structures_mesh": 0.0, "parting_C1–H2_Å": 1.64, "bonded": "C to 1 Rh; H to 1 Rh"}, "after": {"eV_against_the_top_on_the_structures_mesh": -0.39, "parting_C1–H2_Å": 2.38, "bonded": "C to 1 Rh; H to 3 Rh"}}, "at_the_top": {"bonds_to_the_slab_Å": {"C1–Rh(s)": [2.43], "H2–Rh(s)": [1.66]}, "own_bonds_Å": {"C1–N5": 1.4, "N5–C6": 1.45, "N5–N10": 1.42}, "bader_charge_e": 0.03, "bader_charges_e": {"C1": 0.3, "N5": -0.72, "C6": 0.35, "N10": -0.68}, "work_function_eV": {"the_layer_alone": 2.96, "with_it": 2.97}, "wavenumbers_cm-1": "903i 54 100 124 137 166 179 245 315 352 425 472 537 736 819 951 992 1075 1094 1103 1265 1305 1307 1378 1400 1419 1452 1593 1673 2876 2971 3022 3040 3079 3104 3339", "to_the_nearest_spectators_Å": ["H3–H(l) 1.97", "H8–H(l) 2.02", "H8–H(l) 2.17"], "structure_Å": "C1 0.00 0.00 2.38; H2 0.75 -0.91 1.24; H3 0.94 0.50 2.61; H4 -0.81 0.71 2.19; N5 -0.34 -0.91 3.39; C6 0.72 -1.75 3.93; H7 0.32 -2.33 4.77; H8 1.14 -2.44 3.17; H9 1.53 -1.11 4.29; N10 -1.60 -1.57 3.26; H11 -1.83 -1.59 2.25; H12 -2.30 -0.97 3.71; Rh(s) -0.12 -0.30 -0.02; H(l) 2.70 1.29 2.16; H(l) -0.23 -3.49 2.13; H(l) 2.72 -3.55 2.18"}}, "notes": ["(CH3)2NNH2* is bound differently on the clean face (N to 1 Rh (×2)), so the two faces' values are of unlike states."], "run_times": ["a search for a fragment's layers with the learned potential PET-MAD (104 atoms): 1,187 s on 16 vCPUs (AMD EPYC).", "anneals by molecular dynamics, and relaxations with a learned potential, and not DFT (80 atoms): 91 s on one shared H100.", "relaxations with a learned potential, and not DFT (80 atoms): 1 s on one shared H100.", "rev-vdW-DF2 relaxation of a slab in our DFT code, 4 runs (80 atoms): 41 to 43 s each on 16 vCPUs (AMD EPYC).", "rev-vdW-DF2 single point on a slab in our DFT code, with a search for lower electronic states, 4 runs (80 to 92 atoms): 19 to 780 s each on 16 vCPUs (AMD EPYC, Intel Xeon).", "a search for a fragment's poses with the learned potential PET-MAD (76 atoms): 372 s on 16 vCPUs (AMD EPYC).", "a search for a step's saddles with the learned potential PET-MAD, 2 runs (76 to 92 atoms): 1,349 to 2,164 s each on 16 vCPUs (AMD EPYC, Intel Xeon).", "a search for a fragment's poses among spectators with the learned potential PET-MAD (92 atoms): 327 s on 16 vCPUs (AMD EPYC).", "rev-vdW-DF2 search for a saddle and its ends in our DFT code, with the learned potential PET-MAD choosing the steps (92 atoms): 1,250 s on 16 vCPUs (AMD EPYC).", "r²SCAN+rVV10 single point on a slab in our DFT code, with a search for lower electronic states, 2 runs (80 to 92 atoms): 146 to 566 s each on 16 vCPUs (AMD EPYC, Intel Xeon).", "optB88-vdW single point on a slab in our DFT code, with a search for lower electronic states, 2 runs (80 to 92 atoms): 44 to 76 s each on 16 vCPUs (AMD EPYC).", "RPBE single point on a slab in our DFT code, with a search for lower electronic states, 2 runs (80 to 92 atoms): 35 to 46 s each on 16 vCPUs (AMD EPYC).", "rev-vdW-DF2 force constants of an adsorbate by finite differences in our DFT code, 2 runs (92 atoms): 762 to 1,562 s each on 16 vCPUs (Intel Xeon)."]}